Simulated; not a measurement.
{"formula": "BaF2", "space_group": "Fm-3m", "property": "the electronic and static permittivities, Born charges and optical vibrations at Γ", "method": {"name": "the dielectric response, starting from the crystal as relaxed in r²SCAN+D3", "program": "our DFT code", "run_in": "r²SCAN+D3", "as_run": ["Our DFT code calculated the response to a field and the vibrations at Γ by perturbation theory in r²SCAN+D3, for the relaxed crystal."], "by_quantity": ["birefringence: r²SCAN+D3, of the electrons alone, at long wavelengths; in size", "refractive index: r²SCAN+D3, of the electrons alone, at long wavelengths"], "in_general": "Perturbation theory gives the electronic permittivity and, except in most magnets, the Born charges. Where it can't take the ground state's functional, another stands in. Harmonic vibrations give the ions' part. Against measurements, r²SCAN's electronic permittivity was typically 5% off (HSE06's 2%), at worst 31% high or 66% low, and the top frequency 3%. Across 120 crystals, r²SCAN's static permittivity was typically 4% off below 20, and 21% above. Our DFT code gives the electrons' response and force constants. A repeat uses VASP. Our own scripts take slopes where runs give only forces or Berry phases, impose symmetry and sum rules, find the modes, and apply Gonze and Lee's formulas."}, "notes": ["Our DFT code calculated the response to a field and the vibrations at Γ by perturbation theory in r²SCAN+D3, for the relaxed crystal."], "structure": {"cell": {"a": 6.177}, "sites": [["Ba", "4a", 0, 0, 0], ["F", "8c", 0.25, 0.25, 0.25]], "relaxed_in": "r²SCAN+D3", "starting_structure": "a measured one from the Crystallography Open Database"}, "values": {"electronic_permittivity": 2.28, "static_permittivity": 7.5, "refractive_index": 1.509, "birefringence": 0, "lowest_optical_vibration_at_Γ_in_cm⁻¹": 189, "highest_vibration_at_Γ_without_the_longitudinal_shift_in_cm⁻¹": 246, "highest_vibration_at_Γ_with_the_longitudinal_shift_in_cm⁻¹": 344}, "notes_on_the_results": {"notes": ["Electronic permittivity ε∞, with the ions held: 2.28. Well below the gap and above the vibrations, the mean gives a refractive index of 1.509.", "Born charges in e, as means over directions: Ba +2.59, F −1.29.", "Static permittivity, with the ions free and the cell held: 7.52. The ions' part comes from the vibration at 189 cm⁻¹, whose kinetic energy is 78% F and 22% Ba.", "Optical vibrations at Γ, without the longitudinal shift, in cm⁻¹: 189* (×3), 246 (×3). Those marked * are infrared-active. The lowest one's kinetic energy is 78% F and 22% Ba, and the highest one's 100% F. With the field that a long polar wave brings, the highest frequency in any direction is 344 cm⁻¹, and that vibration's kinetic energy is 78% F and 22% Ba."]}, "run_times": {"this_calculation": ["Our DFT code, r²SCAN+D3 DFPT Γ-point phonons, permittivity and Born charges with their ground state (3 atoms, 6×6×6 k-mesh): 31 s on 4 vCPUs (Intel Xeon)."]}}